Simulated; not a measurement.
{"formula": "BaAl2", "space_group": "Fd-3m", "property": "surface energy and work function", "of": {"face": "(3 3 1)", "termination": "half a plane of Al, with Ba at 0.24 Å beneath it as cut"}, "method": {"name": "r²SCAN on a slab", "program": "dft"}, "notes": ["The cut leaves half of one plane on each side, and a face that ends in a whole plane can have very different values.", "The cut breaks 26.6 Ba–Al (3.53 Å), 11.4 Al–Al (3.01 Å) and 6.3 Ba–Ba (3.68 Å) bonds per nm², for the two new faces together.", "The slab is bare and stoichiometric. A learned potential (PET-OMat) chose its cut and starting positions, from which r²SCAN relaxed it.", "The remaining notes are on the crystal's structure and ground state.", "A real form can lie above another if it is made at high pressure or temperature. DFT can also misrank two forms, as r²SCAN puts rutile above anatase, and hcp Co above bcc."], "caution": "Some of these results are doubtful; see the notes after them.", "structure": {"origin_choice": 2, "cell": {"a": 8.505}, "sites": [["Ba", "8a", 0.125, 0.125, 0.125], ["Al", "16d", 0.5, 0.5, 0.5]], "relaxed_in": "r²SCAN", "starting_structure": "a calculated one from the Materials Project", "slab": {"atoms": 72, "thickness_A": 11.7, "surface_cell": {"a": 12.03, "b": 13.45, "gamma": 77.1}}}, "values": {"surface_energy_J_per_m2": null, "work_function_eV": null}, "ground_state": {"method": "r²SCAN", "program": "dft", "energy_above_hull_meV_per_atom": 59, "magnetic_order": "none"}, "notes_on_the_results": {"notes": ["More than 3.5 Å below the face, neighbouring atoms move 0.7 Å against each other as the slab relaxes, so it may no longer be a piece of this crystal. So its figures are unreliable, and none is given as a value.", "The remaining notes are on the crystal's structure and ground state.", "Another structure of this formula, one built by analogy with a form of SrAl₂, in space group P4/nmm, lies 54 meV per atom below the crystal."], "on_the_method": {"known_error": "None applies, since it gives no value."}}, "run_times": {"this_property": ["The learned potential PET-OMat, first guess at the structure, which DFT may not use (6 atoms): 11 s on 4 vCPUs (AMD EPYC).", "The learned potential PET-OMat, screening and relaxations of candidate slabs, 3 runs (at most 112 atoms): from 42 s (1 face) to 3.1 min (7 faces) on 16 vCPUs (AMD EPYC), summing to 4.6 min.", "r²SCAN relaxation in a fixed cell, 3 runs (cell with vacuum): from 45 s (36 atoms, 24 k-points, 6 steps) to 98 s (72 atoms, 9 k-points, 6 steps) on 16 vCPUs (AMD EPYC), summing to 3.4 min.", "r²SCAN single point, 6 runs: from 26 s (12 atoms, 756 k-points) to 95 s (72 atoms, 25 k-points, cell with vacuum) on 16 vCPUs (AMD EPYC), summing to 4.8 min.", "Together these used 3.4 vCPU-hours.", "These runs were for 3 cuts of its faces together."]}}